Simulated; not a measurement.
{"formula": "Hf2AgZn16", "space_group": "R3m", "property": "optical response and colour of a metal", "method": {"name": "r²SCAN", "program": "dft", "known_error": "In our tests on 21 metals, its reflectance near 633 nm missed the measured one by 4 percentage points in the median, but by 19 to 28 in copper, TiN and AuAl₂, and in an earlier test by 38 in VN."}, "notes": ["The spectrum is that of independent particles, without local fields or spin–orbit coupling. The free electrons' damping isn't calculated, but taken as 0.1 eV. The transitions between bands are smeared by 0.1 eV, and their lifetimes, which would smooth peaks and dips, are left out.", "A reflectance is a flat surface's at normal incidence, and the colour is that of its mirror reflection in daylight. They and ε are means over polarisations. The film is free-standing and has that mean ε, and the sunlight is AM1.5G. The sphere is far smaller than the wavelength, and a value for a range is a mean over photon energy. The dip is the lowest clear local minimum from 390 to 750 nm, and its place is only rough.", "The lowest plasmon is taken as the first energy at which ε₁ rises through zero with an ε₂ under 2, or under 5 if that zero is sharp. The strongest peak of energy loss can lie far higher. Over 8 eV ε₁ often grazes zero, so the plasmon can be many eV wide, and another zero could have counted. Its energy hasn't been tested against measurement."], "values": {"unscreened_plasma_energy_of_free_electrons_eV": 4.08, "least_unscreened_plasma_energy_over_polarisations_eV": 4.01, "polarisation_of_plasmon_and_onset": "none, as they are those of the mean ε", "lowest_plasmon_eV": 13.1, "interband_onset_eV": null, "reflectance_percent": {"450 nm": 56, "550 nm": 55, "633 nm": 55, "650 nm": 55}, "permittivity_at_633_nm": {"ε1": 5.6, "ε2": 27}, "dip_in_reflectance": {"wavelength_nm": 730, "reflectance_percent": 54}, "interband_ε2": {"0.5 eV": 69, "0.75 eV": 52, "1 eV": 38, "1.25 eV": 30, "1.5 eV": 25, "2 eV": 27, "3 eV": 27, "5 eV": 6.8}, "colour_CIELAB": {"L*": 79, "a*": 1, "b*": 0, "C*": 1}, "sunlight_absorbed_by_an_opaque_piece_percent": 40, "daylight_through_a_10_nm_film_percent": 17, "width_of_hyperbolic_range_eV": 0.0, "absorption_of_a_small_sphere_in_water_um2_per_um3": {"400 to 700 nm": 9.7, "700 to 1350 nm": 4.9}, "mean_interband_ε2_from_800_to_2500_nm": 41}, "structure": {"cell": {"a": 8.709, "c": 12.777}, "sites": [["Hf", "3a", 0, 0, 0], ["Hf", "3a", 0, 0, 0.3229], ["Ag", "3a", 0, 0, 0.5641], ["Zn", "3a", 0, 0, 0.7717], ["Zn", "9b", 0.1608, 0.8392, 0.1469], ["Zn", "9b", 0.168, 0.832, 0.4961], ["Zn", "9b", 0.1735, 0.8265, 0.8449], ["Zn", "18c", 0.0302, 0.3632, 0.3293]], "relaxed_in": "r²SCAN", "starting_structure": "a calculated one from the Alexandria database"}, "ground_state": {"method": "r²SCAN", "program": "dft", "energy_above_hull_meV_per_atom": 20, "magnetic_order": "none"}, "notes_on_the_results": {"notes": ["The free electrons' plasma energy is 4.08 eV (4.0 across c and 4.2 along c). The mean ε₁ first rises through zero at 1.45 eV, but with an ε₂ of 26 that is too damped to count as a plasmon. The lowest zero that is sharp, or has little loss, is the plasmon at 13.10 eV.", "The mean ε₂ of the transitions between bands is already over 1 at 0.3 eV, the lowest energy that is looked at, so no onset is given. A clear window, in which it stays under 1 just above the plasmon, is looked for only where the plasmon lies under 5 eV.", "The absorption of a small sphere of it in water has no strong, clear peak between 0.5 and 5 eV, but rises to 48 μm² per μm³ by 5 eV. The sphere's plasmon needs ε₁ near −3.5 and a small ε₂.", "From 1.43 eV to 1.53 eV, ε₁ is negative for one polarisation and positive for another, and that is the widest of several such stretches. But to count as hyperbolic it has to be larger in size than ε₂ in both, and no such range is 0.05 eV wide. Within that stretch it comes nearest at 1.47 eV, where ε is 1.2 + 26i across c and −1.1 + 26i along c."]}, "run_times": {"this_property": ["r²SCAN single point with independent-particle optics (19 atoms, 200 k-points, 229 bands, k·p interpolation between the k-points): 2.8 min on 4 vCPUs (AMD EPYC)."]}}